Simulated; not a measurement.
{"title": "HCl turning OH into H₂O, on bare anatase TiO₂(101) (after 1 HCl)", "sort": "an anion's removal by an acid", "process": "chemical etching, by neutral molecules or atoms in a vacuum, with no ions, light or solvent", "equation": "*Ti + *OH + HCl(g) → *Ti–Cl + H₂O(g)", "notation": "A star marks an atom that is bound to the rest of the solid, a dot a dangling bond, and (g) one molecule or atom in the gas. A cation is written with every halogen that touches it, shared ones included, and without its other anions, so that isn't its valence.", "surface": "bare anatase TiO₂(101). The surface had already been through *Ti + *O + HCl(g) → *Ti–Cl + *O–H. Each earlier step gave the lowest such product that a search found, whatever its barrier.", "molecules": ["HCl, hydrogen chloride"], "series": [{"series": "A molecule parts over two of the surface's atoms (the etchant: HCl; the proton's relay: none; the earlier steps: 1 × HCl on one anion; the atoms to which its halves are drawn: a cation and OH)", "what_changes": "the surface and its site", "here": "bare anatase TiO₂(101); Ti and OH"}, {"series": "A molecule parts over two of the surface's atoms (the etchant: HX; the proton's relay: none; the surface: bare anatase TiO₂(101); the earlier steps: 1 × HX on one O; the atoms to which its halves are drawn: Ti and OH)", "what_changes": "the halogen X", "here": "Cl"}], "method": {"slab": "The slab was cut from the bulk crystal, with 4 corrugated layers, of which the lowest is held. Its back is bare and relaxed. For this record DFT relaxed all but the 36 held atoms of the slab's 146 (Ti₄₈HO₉₆Cl), in a periodic cell of 11.33 by 10.25 Å at 90° (1.16 nm²) that is 30 Å high.", "dft": "Plane-wave PAW DFT, with a cutoff of 540 eV (around which the plane waves fade out), the Γ point alone, Gaussian smearing of 0.01 eV and a dipole correction. Each gas is one molecule in a box, at the same cutoff. Structures were converged on r²SCAN+rVV10's own forces, to 0.03 eV/Å unless a doubt says otherwise, by our optimiser, in which a learned potential only chooses the next point. Each energy is then a single point with a search for lower electronic states, magnetic ones included. The values in HSE06-D3(BJ), rev-vdW-DF2, RPBE and ωB97M-V are such single points on r²SCAN+rVV10's structures, and not those methods' own minima or saddles. RPBE has no dispersion term, so can put a state that dispersion binds, as it does a large adsorbed molecule, far too high.", "search": "Paths were searched with the potential PET-MAD (PET-MAD-S 1.6, learned from r²SCAN without spin), with D3(BJ) added. From 2 choices of reacting atoms it relaxed 101 poses with the bonds half made, tried to climb from 7 of them to saddles, and drove the bonds from 10 other starts, and found 13 paths, repeats included. 3 of the lowest paths were then tried in DFT. The record gives one that runs downhill from the gas if there is one, and otherwise the lowest, preferring those without side reactions. Each saddle has a negative curvature in DFT, and was followed down on both sides. A lower path, or another reaction altogether, may exist. Any barrier between the gas and the path's start wasn't searched for in DFT. Beside those counts, a second search from 25 new starts, with another learned potential, offered DFT two further paths. The lowest product was also sought by a second search, from new starts.", "zero_point_terms": "They are harmonic, from the vibrations of 14 atoms at and around the reacting bonds, with all the others held.", "warnings": "The optimiser's points go through the program's interface for dynamics, which can warn of a trajectory's energy whenever the search jumps to an unrelated structure. A real change of electronic state at a given structure shows against its single point, and is then listed as a doubt."}, "known_errors": ["This sort of step hasn't been checked against measurements. Where 17 saddles from the same search were set against experiments, mostly for small molecules on silicon and metals, r²SCAN+rVV10's energy from the gas was off by 0.38 eV on average (70% of their mean size), and too low in 16.", "In a random 44 steps with a whole barrier, a harder search from another seed moved that by a mean 0.04 eV (3%), and lowered no highest saddle by over 0.05 eV, but in two it found only a barrier 0.3 or 0.5 eV (5 or 48%) higher. Of eight with a partial or stray path, it lowered one by 1.05 eV (75% of those barriers' mean). Of 11 with no barrier, it gave a saddle in one. ", "Energies are electronic ones, extrapolated to no smearing, with no zero-point, thermal or entropy terms and no spin–orbit coupling. They hold for this slab and coverage, and the slab's size wasn't varied for this case.", "A surface that earlier steps prepared may not be in its lowest form. "], "doubts": ["Some of these results are doubtful; see the notes after them."], "reacting_bonds": {"mechanism_searched": "The molecule's Cl goes to Ti. Its H goes to OH, which leaves as H₂O.", "site_and_mechanism": "over two bonded atoms", "bonds_to_form": ["Ti133–Cl147", "O139–H148"], "bonds_to_break": ["Cl147–H148"], "bonds_free_to_break_or_stay": ["O139–Ti115", "O139–Ti133"]}, "outcome": "One saddle was found on the path. The step's largest rise is from the adsorbed complex to the products apart. Once what leaves is taken away, Cl147 moves by 2.4 Å and bonds to Ti115. No path with both motions was calculated, and one may rise higher.", "values": [{"quantity": "barrier", "definition": "The energy of the saddle less that of the adsorbed complex. The path itself starts 0.30 eV above the latter, and no barrier between those two was calculated.", "eV": {"r²SCAN+rVV10": 0.55, "HSE06-D3(BJ)": 0.55, "rev-vdW-DF2": 0.53, "RPBE": 0.49, "ωB97M-V": 0.63}, "agreement": "The slab's 4 methods with dispersion span 0.10 eV, or 18% of r²SCAN+rVV10's value.", "zero_point_term_to_add_eV": {"r²SCAN+rVV10": -0.03}}, {"quantity": "saddle's energy from the gas", "definition": "The energy of the saddle less that of the reactants apart. It's negative where the saddle lies below the gas's level.", "eV": {"r²SCAN+rVV10": -0.19, "HSE06-D3(BJ)": -0.18, "rev-vdW-DF2": -0.1, "RPBE": 0.38, "ωB97M-V": -0.01}, "agreement": "The slab's 4 methods with dispersion agree on the sign, and span 0.18 eV, or 95% of r²SCAN+rVV10's value. RPBE, without dispersion, has the opposite sign to r²SCAN+rVV10.", "zero_point_term_to_add_eV": {"r²SCAN+rVV10": 0.01}}, {"quantity": "reverse barrier", "definition": "The energy of the saddle less that of the path's end.", "eV": {"r²SCAN+rVV10": 0.51, "HSE06-D3(BJ)": 0.56, "rev-vdW-DF2": 0.47, "RPBE": 0.48, "ωB97M-V": 0.6}, "agreement": "The slab's 4 methods with dispersion span 0.13 eV, or 25% of r²SCAN+rVV10's value.", "zero_point_term_to_add_eV": {"r²SCAN+rVV10": -0.15}}, {"quantity": "largest rise", "definition": "Each method's own largest rise from one state to a later one, between the reactants and the products, among the states that it calculated. In r²SCAN+rVV10 it's from the adsorbed complex to the products apart.", "eV": {"r²SCAN+rVV10": 0.8, "HSE06-D3(BJ)": 0.69, "rev-vdW-DF2": 0.67, "RPBE": 0.49, "ωB97M-V": 0.73}, "agreement": "The slab's 4 methods with dispersion span 0.13 eV, or 16% of r²SCAN+rVV10's value.", "zero_point_term_to_add_eV": {"r²SCAN+rVV10": 0.02}}, {"quantity": "adsorption energy", "definition": "The energy of the adsorbed complex less that of the reactants apart. It's negative where the gas binds, before it reacts. Only places near the reacting sites were searched.", "eV": {"HSE06-D3(BJ)": -0.73, "rev-vdW-DF2": -0.62, "RPBE": -0.11, "ωB97M-V": -0.64}, "zero_point_term_to_add_eV": {"r²SCAN+rVV10": 0.04}}, {"quantity": "reaction energy", "definition": "The energy of the products apart less that of the reactants apart. It's negative where the step releases energy. The surface after was relaxed from this path's end, and may not be in its lowest form.", "eV": {"r²SCAN+rVV10": 0.06, "HSE06-D3(BJ)": -0.06, "rev-vdW-DF2": 0.05, "RPBE": 0.05, "ωB97M-V": 0.09}, "agreement": "The slab's 4 methods with dispersion disagree on the sign, and span 0.15 eV. RPBE, without dispersion, has the same sign as r²SCAN+rVV10.", "zero_point_term_to_add_eV": {"r²SCAN+rVV10": 0.06}}, {"quantity": "reaction energy before anything leaves", "definition": "The energy of the path's end less that of the reactants apart.", "eV": {"r²SCAN+rVV10": -0.7, "rev-vdW-DF2": -0.57, "RPBE": -0.1, "ωB97M-V": -0.61}, "zero_point_term_to_add_eV": {"r²SCAN+rVV10": 0.16}}, {"quantity": "desorption energy of what leaves", "definition": "The energy of the products apart less that of the path's end. It includes the surface's relaxation afterwards, and no barrier to it was searched for.", "eV": {"r²SCAN+rVV10": 0.76, "HSE06-D3(BJ)": 0.69, "rev-vdW-DF2": 0.61, "RPBE": 0.14, "ωB97M-V": 0.7}, "agreement": "The slab's 4 methods with dispersion agree on the sign, and span 0.15 eV, or 20% of r²SCAN+rVV10's value. RPBE, without dispersion, has the same sign as r²SCAN+rVV10.", "zero_point_term_to_add_eV": {"r²SCAN+rVV10": -0.1}}], "rate_constants": {"about": "log₁₀ of rates in s⁻¹ over one saddle at one site, by harmonic transition-state theory. Each takes its method's energies, and r²SCAN+rVV10's quantum vibrations of the atoms that the zero-point terms cover, with those under 50 cm⁻¹ raised to that. The spread is that of the methods with dispersion. It isn't the whole error, since tunnelling, other paths, anharmonic motion and the other atoms' entropy are left out. None is given where a barrier is too low for the theory, or from a molecule that the method binds by under 3kT. They haven't been checked against measurements, and aren't rates of growth or etching.", "tables": [{"of": "From the gas over the saddle. It's for a free site and an ideal gas at 1 Torr, and holds while adsorbed molecules mostly desorb again. None is given where they would mostly fill the site. The products lie above this saddle, so the whole step can be far slower.", "rates": [{"celsius": 25, "log10_per_second": {"r²SCAN+rVV10": null, "HSE06-D3(BJ)": null, "rev-vdW-DF2": 4.2, "RPBE": -3.9, "ωB97M-V": 2.7}}, {"celsius": 250, "log10_per_second": {"r²SCAN+rVV10": 4.4, "HSE06-D3(BJ)": 4.3, "rev-vdW-DF2": 3.5, "RPBE": -1.1, "ωB97M-V": 2.6}, "spread_in_decades": 1.8}, {"celsius": 600, "log10_per_second": {"r²SCAN+rVV10": 3.8, "HSE06-D3(BJ)": 3.7, "rev-vdW-DF2": 3.2, "RPBE": 0.4, "ωB97M-V": 2.7}, "spread_in_decades": 1.1}]}, {"of": "From the adsorbed complex over the saddle. The molecule can desorb instead, so this doesn't rank gases by how readily they react. The products lie above this saddle, so the whole step can be far slower.", "rates": [{"celsius": 25, "log10_per_second": {"r²SCAN+rVV10": 4.0, "HSE06-D3(BJ)": 4.0, "rev-vdW-DF2": 4.4, "RPBE": null, "ωB97M-V": 2.7}, "spread_in_decades": 1.7}, {"celsius": 250, "log10_per_second": {"r²SCAN+rVV10": 7.9, "HSE06-D3(BJ)": 7.9, "rev-vdW-DF2": 8.1, "RPBE": null, "ωB97M-V": 7.1}, "spread_in_decades": 1.0}, {"celsius": 600, "log10_per_second": {"r²SCAN+rVV10": 9.9, "HSE06-D3(BJ)": 9.9, "rev-vdW-DF2": 10.1, "RPBE": null, "ωB97M-V": 9.5}, "spread_in_decades": 0.6}]}, {"of": "Backwards from the path's end over the saddle. The molecule can desorb instead, so this doesn't rank gases by how readily they react.", "rates": [{"celsius": 25, "log10_per_second": {"r²SCAN+rVV10": 6.5, "HSE06-D3(BJ)": 5.6, "rev-vdW-DF2": 7.1, "RPBE": null, "ωB97M-V": 4.9}, "spread_in_decades": 2.2}, {"celsius": 250, "log10_per_second": {"r²SCAN+rVV10": 9.2, "HSE06-D3(BJ)": 8.7, "rev-vdW-DF2": 9.6, "RPBE": null, "ωB97M-V": 8.3}, "spread_in_decades": 1.3}, {"celsius": 600, "log10_per_second": {"r²SCAN+rVV10": 10.7, "HSE06-D3(BJ)": 10.4, "rev-vdW-DF2": 10.9, "RPBE": null, "ωB97M-V": 10.2}, "spread_in_decades": 0.7}]}]}, "notes": ["A separate search over sites and conformers found no product of this equation alone that lies more than 0.05 eV below this path's."], "states": {"about": "All of these are r²SCAN+rVV10's, unless a key names another method. An atom's number is its place in the cell, and a bonded neighbour is any atom within about 1.3 times the sum of the covalent radii, which at a saddle can be a mere contact. Energies count from the surface before the step, with any arriving gas far away. An imaginary wavenumber is from DFT's curvature along a direction that the optimiser's model gave, so its size is a lower limit. Stiff vibrations are the harmonic ones above 1300 cm⁻¹, of the atoms around the reacting bonds alone. A slab's gap and edges are those of the whole thin slab at its k-points, surface states and underside included, so they aren't the material's own. Where a molecule has no bound empty level, its LUMO is a state of its box. The dipole is the whole cell's, and is positive where its positive end is on top.", "in_order": [{"state": "the surface before the step", "is": "a minimum", "lengths_Å": {"O139–Ti115": 2.05, "O139–Ti133": 1.97}, "stiff_vibrations_per_cm": [3597], "bonded_neighbours_Å": {"Ti115": "O121 1.88, O103 1.90, O129 1.92, O122 1.95, O139 2.05, O109 2.10", "Ti133": "O109 1.76, O123 1.93, O127 1.93, O128 1.96, O139 1.97", "O139": "H146 0.97, Ti133 1.97, Ti115 2.05"}, "bader_charges_e": {"Ti115": 2.36, "Ti133": 2.32, "O139": -1.24}, "gap_eV": {"r²SCAN+rVV10": 2.57, "HSE06-D3(BJ)": 3.56}, "band_edges_from_the_vacuum_eV": {"r²SCAN+rVV10": {"highest_filled": -7.81, "lowest_empty": -5.24}, "HSE06-D3(BJ)": {"highest_filled": -8.42, "lowest_empty": -4.85}}, "dipole_e_Å": -0.18}, {"state": "the arriving gas", "is": "a molecule of HCl", "lengths_Å": {"Cl147–H148": 1.28}, "stiff_vibrations_per_cm": [2974], "bonded_neighbours_Å": {"Cl147": "H148 1.28", "H148": "Cl147 1.28"}, "bader_charges_e": {"Cl147": -0.29, "H148": 0.29}, "homo_lumo_gap_eV": {"r²SCAN+rVV10": 7.77, "HSE06-D3(BJ)": 8.29}}, {"state": "the adsorbed complex", "is": "a minimum off the path, the lowest that was found with the gas whole, which may lie at another site", "lengths_Å": {"Cl147–H148": 1.37, "Cl147–Ti135": 2.67, "H148–Cl145": 1.89}, "stiff_vibrations_per_cm": [1858, 3611], "bonded_neighbours_Å": {"Ti135": "O141 1.83, O111 1.83, O131 1.95, O129 1.95, O122 2.07, Cl147 2.67", "Cl145": "Ti138 2.46", "Cl147": "H148 1.37, Ti135 2.67", "H148": "Cl147 1.37"}, "bader_charges_e": {"Ti135": 2.31, "Cl145": -0.63, "Cl147": -0.44, "H148": 0.4, "sum over the atoms from the gas": -0.04}, "gap_eV": {"r²SCAN+rVV10": 2.79, "HSE06-D3(BJ)": 3.82}, "dipole_e_Å": -0.2, "other_bonds_since_the_reactants": "Ti135–Cl147 formed"}, {"state": "the path's start", "is": "a minimum", "energy_eV": -0.44, "lengths_Å": {"Ti133–Cl147": 2.83, "O139–H148": 3.37, "Cl147–H148": 1.28, "O139–Ti115": 2.02, "O139–Ti133": 1.99}}, {"state": "the saddle", "is": "a saddle", "energy_eV": -0.19, "lengths_Å": {"Ti133–Cl147": 2.61, "O139–H148": 1.4, "Cl147–H148": 1.43, "O139–Ti115": 2.09, "O139–Ti133": 2.18}, "angles_deg": {"H148–Cl147–Ti133": 62, "O139–Ti133–Cl147": 69, "Cl147–H148–O139": 149, "Ti115–O139–H148": 160, "Ti133–O139–H148": 77}, "imaginary_wavenumber_per_cm": 444, "stiff_vibrations_per_cm": [1495, 3461], "bonded_neighbours_Å": {"Ti115": "O103 1.89, O121 1.90, O122 1.92, O129 1.95, O109 2.04, O139 2.09", "Ti133": "O109 1.82, O123 1.87, O127 1.91, O128 1.98, O139 2.18, Cl147 2.61", "O139": "H146 0.98, Ti115 2.09, Ti133 2.18", "Cl147": "H148 1.43, Ti133 2.61", "H148": "Cl147 1.43"}, "bader_charges_e": {"Ti115": 2.36, "Ti133": 2.31, "O139": -1.25, "Cl147": -0.49, "H148": 0.48}, "gap_eV": {"r²SCAN+rVV10": 2.57, "HSE06-D3(BJ)": 3.57}, "dipole_e_Å": -0.27}, {"state": "the path's end", "is": "a minimum", "energy_eV": -0.7, "lengths_Å": {"Ti133–Cl147": 2.27, "O139–H148": 0.97, "Cl147–H148": 2.79, "O139–Ti115": 2.17, "O139–Ti133": 2.46}, "stiff_vibrations_per_cm": [1619, 3008, 3736], "bonded_neighbours_Å": {"Ti115": "O103 1.84, O121 1.90, O109 1.93, O122 1.93, O129 2.00, O139 2.17", "Ti133": "O123 1.84, O127 1.90, O109 1.95, O128 2.00, O139 2.46, Cl147 2.27", "O139": "H148 0.97, H146 1.00, Ti115 2.17, Ti133 2.46", "Cl147": "Ti133 2.27", "H148": "O139 0.97"}, "bader_charges_e": {"Ti115": 2.35, "Ti133": 2.29, "O139": -1.25, "Cl147": -0.57, "H148": 0.63}, "gap_eV": {"r²SCAN+rVV10": 2.5, "HSE06-D3(BJ)": 3.52}, "dipole_e_Å": -0.33}, {"state": "the surface after the step", "is": "a minimum", "lengths_Å": {"Ti133–Cl147": 2.34}, "bonded_neighbours_Å": {"Ti115": "O103 1.86, O121 1.87, O129 1.93, O122 1.94, O109 2.05, Cl147 2.59", "Ti133": "O109 1.78, O123 1.89, O127 1.91, O128 1.97, Cl147 2.34", "Cl147": "Ti133 2.34, Ti115 2.59"}, "bader_charges_e": {"Ti115": 2.32, "Ti133": 2.27, "Cl147": -0.6}, "gap_eV": {"r²SCAN+rVV10": 2.5, "HSE06-D3(BJ)": 3.48}, "band_edges_from_the_vacuum_eV": {"r²SCAN+rVV10": {"highest_filled": -7.94, "lowest_empty": -5.44}, "HSE06-D3(BJ)": {"highest_filled": -8.53, "lowest_empty": -5.05}}, "dipole_e_Å": -0.31, "other_bonds_since_the_reactants": "Ti115–Cl147 formed"}, {"state": "the leaving gas", "is": "a molecule of H₂O", "lengths_Å": {"O139–H148": 0.96}, "stiff_vibrations_per_cm": [1642, 3811, 3912], "bonded_neighbours_Å": {"O139": "H148 0.96, H146 0.96", "H148": "O139 0.96"}, "bader_charges_e": {"O139": -1.14, "H148": 0.57}, "homo_lumo_gap_eV": {"r²SCAN+rVV10": 7.22, "HSE06-D3(BJ)": 7.97}}]}, "structures": {"about": "Positions in Å of the reacting groups and the atoms that hold them, with the vacuum along +z. The minima and saddles are r²SCAN+rVV10's. The slab is periodic in its plane, so two bonded atoms may be printed a cell apart.", "the path's start": "O103 1.90 4.24 15.33; O109 1.92 2.01 16.48; Ti115 1.84 3.97 17.23; O121 -0.01 4.27 17.33; O122 3.77 4.23 17.37; O123 1.88 -0.85 17.37; O127 -0.02 0.58 18.13; O128 3.77 0.57 18.16; O129 1.91 5.72 18.04; Ti133 1.86 0.99 17.94; O139 1.80 2.76 18.85; H146 1.24 3.11 19.57; Cl147 1.79 0.04 20.60; H148 3.00 0.35 20.88", "the saddle": "O103 1.91 4.26 15.34; O109 1.89 2.05 16.53; Ti115 1.88 3.98 17.21; O121 0.00 4.26 17.34; O122 3.77 4.22 17.40; O123 1.87 -0.85 17.37; O127 -0.03 0.59 18.12; O128 3.79 0.59 18.05; O129 1.92 5.74 18.04; Ti133 1.84 0.92 17.95; O139 1.74 2.85 18.96; H146 0.95 3.24 19.40; Cl147 2.09 0.66 20.54; H148 2.09 1.98 20.00", "the path's end": "O103 1.92 4.30 15.33; O109 1.88 2.14 16.65; Ti115 1.88 4.00 17.14; O121 0.01 4.26 17.38; O122 3.77 4.25 17.42; O123 1.87 -0.85 17.38; O127 -0.06 0.60 18.07; O128 3.81 0.60 18.02; O129 1.92 5.79 18.04; Ti133 1.83 0.84 18.11; O139 1.84 3.08 19.11; H146 1.13 3.55 19.66; Cl147 1.96 0.43 20.34; H148 2.63 3.05 19.67"}, "notes_on_the_results": {"doubts": ["In the adsorbed complex, from which the barrier counts, the gas is bonded to Ti135 and not to the reacting site. It binds there by 0.74 eV in r²SCAN+rVV10, so much of that value may be its release, and not the reaction's own barrier."]}, "run_times": ["search for the lowest product with the learned potential PET-MAD and D3(BJ), 2 runs (146 to 148 atoms): 336 to 1,143 s each on 16 vCPUs (AMD EPYC).", "r²SCAN+rVV10 relaxation, with the learned potential PET-MAD choosing the steps, 13 runs (144 to 148 atoms): 42 to 97 s each on 16 vCPUs (AMD EPYC, Intel Xeon).", "r²SCAN+rVV10 single point, with a search for lower electronic states, 16 runs (144 to 148 atoms): 75 to 135 s each on 16 vCPUs (AMD EPYC).", "r²SCAN+rVV10 relaxation of a molecule in the DFT code, with the learned potential PET-MAD choosing the steps, 2 runs (2 to 3 atoms): 11 to 16 s each on 8 vCPUs (AMD EPYC).", "r²SCAN+rVV10 single point of a molecule in the DFT code, with a search for lower electronic states, 2 runs (2 to 3 atoms): 11 to 15 s each on 8 vCPUs (AMD EPYC).", "relaxations with the learned potential PET-MAD and D3(BJ), 2 runs (145 to 146 atoms): 319 to 445 s each on 8 vCPUs (AMD EPYC).", "search for the step's paths with the learned potential PET-MAD and D3(BJ) (148 atoms): 2,320 s on 16 vCPUs (AMD EPYC).", "starts for a second search with the learned potential PET-MAD and D3(BJ) (148 atoms): 369 s on 8 vCPUs (AMD EPYC).", "searches for saddles and their ends with a learned potential, and not DFT (148 atoms): 88 s on one shared H100.", "single points on a second search's paths with the learned potential PET-MAD and D3(BJ) (148 atoms): 423 s on 4 vCPUs (AMD EPYC).", "r²SCAN+rVV10 search for saddles and their ends in the DFT code, with the learned potential PET-MAD choosing the steps (148 atoms): 510 s on 16 vCPUs (AMD EPYC).", "first guesses at the step's saddles with the learned potential PET-MAD and D3(BJ) (148 atoms): 307 s on 16 vCPUs (Intel Xeon).", "relaxations with a learned potential, and not DFT (145 atoms): 22 s on one shared H100.", "checks of the proposed structures with the learned potential PET-MAD and D3(BJ) (148 atoms): 61 s on 8 vCPUs (AMD EPYC).", "rev-vdW-DF2 single point of a molecule in the DFT code, with a search for lower electronic states, 2 runs (2 to 3 atoms): 10 to 12 s each on 8 vCPUs (AMD EPYC).", "RPBE single point of a molecule in the DFT code, with a search for lower electronic states, 2 runs (2 to 3 atoms): 6 s each on 8 vCPUs (AMD EPYC).", "HSE06-D3(BJ) single point of a molecule in the DFT code, with a search for lower electronic states, 2 runs (2 to 3 atoms): 11 to 14 s each on 8 vCPUs (AMD EPYC).", "ωB97M-V single point of a molecule in the DFT code, with a search for lower electronic states, 2 runs (2 to 3 atoms): 32 to 33 s each on 8 vCPUs (AMD EPYC).", "rev-vdW-DF2 single point, with a search for lower electronic states (146 atoms): 56 s on 16 vCPUs (AMD EPYC).", "RPBE single point, with a search for lower electronic states (146 atoms): 35 s on 16 vCPUs (AMD EPYC).", "HSE06-D3(BJ) single point, with a search for lower electronic states (146 atoms): 18 s on one H200.", "ωB97M-V single point, with a search for lower electronic states (146 atoms): 39 s on one H200.", "rev-vdW-DF2 single points on 4 structures in the DFT code, with a search for lower electronic states (148 atoms): 185 s on 16 vCPUs (AMD EPYC).", "RPBE single points on 4 structures in the DFT code, with a search for lower electronic states (148 atoms): 136 s on 16 vCPUs (AMD EPYC).", "HSE06-D3(BJ) single points on 4 structures in the DFT code, with a search for lower electronic states (148 atoms): 69 s on one H200.", "ωB97M-V single points on 4 structures in the DFT code, with a search for lower electronic states (148 atoms): 171 s on one H200.", "r²SCAN+rVV10 force constants by finite differences in the DFT code, 5 runs (145 to 148 atoms): 474 to 722 s each on 16 vCPUs (AMD EPYC).", "r²SCAN+rVV10 force constants by finite differences in the DFT code, 2 runs (2 to 3 atoms): 27 to 35 s each on 8 vCPUs (AMD EPYC)."]}